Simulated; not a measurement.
{"formula": "Ra3CdTa2O9", "space_group": "P-3m1", "property": "electric field gradients and quadrupole couplings", "method": {"name": "r²SCAN", "program": "dft", "known_error": "In our tests on 74 crystals, 83 quadrupole couplings of various elements lay typically 10% from the measured ones, and within 25% four times in five, though small ones can be far off."}, "notes": ["The gradients are for atoms at rest. Vzz is the tensor's principal value of largest size. A coupling is the size of eQVzz/h, for the isotope's tabulated quadrupole moment Q (Stone, IAEA, INDC(NDS)-0833, 2021). A site's number counts its element's sites in the structure's order.", "Spin–orbit coupling is left out, which can move the gradients at and beside Ta. In our tests it moved some heavy elements' by next to nothing, and Bi's in Bi₂Se₃ by over half.", "We haven't compared a gradient at Ra1 and Ra2 with measurement, so the known error doesn't cover it.", "The remaining notes are on the crystal's structure and ground state.", "Nearly all the compounds of Ra from which the hull is built are copies of like elements' compounds, so a missing competing phase is likelier than usual.", "In a wide-gap oxide of Ti, V, Nb, Ta, Mo or W, the gap in r²SCAN is typically 0 to 15% below the measured edge of absorption, by our tests.", "With spin–orbit coupling a gap in r²SCAN is usually too narrow, so it needn't be nearer the real one than the gap without."], "structure": {"cell": {"a": 5.954, "c": 7.346}, "sites": [["Ra", "1a", 0, 0, 0], ["Ra", "2d", "1/3", "2/3", 0.3369], ["Cd", "1b", 0, 0, 0.5], ["Ta", "2d", "1/3", "2/3", 0.8323], ["O", "3e", 0.5, 0, 0], ["O", "6i", 0.1781, 0.8219, 0.6873]], "relaxed_in": "r²SCAN", "starting_structure": "a guess, made by putting other elements into another crystal's structure, with its cell estimated from like compounds, by learned potentials and a fit to DFT's volumes"}, "values": {"sites": {"Ra1": {"Vzz_1e21_V_per_m2": 1.23, "asymmetry": 0.0}, "Ra2": {"Vzz_1e21_V_per_m2": 0.9, "asymmetry": 0.0}, "Cd": {"Vzz_1e21_V_per_m2": -2.05, "asymmetry": 0.0}, "Ta": {"Vzz_1e21_V_per_m2": 4.2, "asymmetry": 0.0, "isotope": "181Ta", "quadrupole_coupling_size_MHz": 322, "highest_NQR_line_MHz": 68.9}, "O1": {"Vzz_1e21_V_per_m2": 2.84, "asymmetry": 0.13, "Vzz_axis": "at 16° to its shortest bond (to Ta)", "isotope": "17O", "quadrupole_coupling_size_MHz": 1.76, "highest_NQR_line_MHz": 0.526}, "O2": {"Vzz_1e21_V_per_m2": 2.23, "asymmetry": 0.03, "Vzz_axis": "at 12° to its shortest bond (to Ta)", "isotope": "17O", "quadrupole_coupling_size_MHz": 1.38, "highest_NQR_line_MHz": 0.413}}}, "ground_state": {"method": "r²SCAN", "program": "dft", "energy_above_hull_meV_per_atom": 0, "magnetic_order": "none"}, "notes_on_the_results": {"notes": ["By Löwdin's projections, O1's p orbital along the axis of Vzz holds 1.63 electrons, and the two across it 1.69 each on average; O2's p orbital along the axis of Vzz holds 1.64 electrons, and the two across it 1.68 each on average. These counts move charge from anions to cations, so they compare only between sites with like neighbours, and to about 0.03 electron. In our tests an imbalance of under 0.2 electron followed the gradient poorly."]}, "run_times": {"this_property": ["r²SCAN single point with electric field gradients (15 atoms, 240 k-points): 27 s on 4 vCPUs (Intel Xeon).", "r²SCAN single point (15 atoms, 240 k-points): 43 s on 4 vCPUs (Intel Xeon).", "Together these used 4.7 vCPU-minutes."]}}